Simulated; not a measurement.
{"formula": "ScNbO4", "space_group": "I4_1/a", "property": "large polarons", "method": {"name": "r²SCAN, by Fröhlich's model and Feynman's solution of it, from the band masses, the Born charges and the vibrations at Γ", "program": "dft", "known_error": "In our tests on six simple semiconductors and halides, the electrons' coupling lay within 20% of the value that follows from measurements in five (listed by Devreese, arXiv:cond-mat/0004497) and was half of it in CuCl (whose measured phonon we took from memory), and holes, edges of d or f bands and compounds of Pb, Bi or Po weren't tested."}, "notes": ["Masses are in electron masses, at the polar phonons' energy from each band edge, and α is the Fröhlich coupling. The model leaves out short-range forces, which can trap a carrier whatever its α.", "Here k is in the reciprocal vectors of the cell that is given.", "The remaining notes are on the crystal's structure and ground state.", "In a wide-gap oxide of Ti, V, Nb, Ta, Mo or W, the gap in r²SCAN is typically 0 to 15% below the measured edge of absorption, by our tests."], "structure": {"origin_choice": 2, "cell": {"a": 4.997, "c": 10.503}, "sites": [["Sc", "4a", 0, 0.25, 0.125], ["Nb", "4b", 0, 0.25, 0.625], ["O", "16f", 0.2002, 0.0056, 0.2838]], "relaxed_in": "r²SCAN", "starting_structure": "a guess, made by putting other elements into another crystal's structure, and relaxing or resizing it with learned potentials"}, "values": {"electron_frohlich_coupling": 4.6, "electron_polaron_binding_meV": 348, "electron_polaron_mass_m_e": null, "hole_frohlich_coupling": 3.64, "hole_polaron_binding_meV": 270, "hole_polaron_mass_m_e": 6.3, "mean_longitudinal_polar_phonon_meV": 70}, "ground_state": {"method": "r²SCAN", "program": "dft", "energy_above_hull_meV_per_atom": 30, "magnetic_order": "none"}, "notes_on_the_results": {"notes": ["ε∞ is 5.17 and ε₀ is 32.7, and 1/ε∞ − 1/ε₀, as a mean over directions, is 0.161. The longitudinal polar modes that screen most lie between 20 and 103 meV. One mean stands for them only roughly.", "Electrons, at a point near k = (0.55, 0.44, 0.03): the conductivity mass is 2.6, and α uses ⟨√m⟩² = 4.0. Summed over the polar modes, α is 4.60, and with a mean phonon of 71 meV the length √(ħ/2mω) is 3.7 Å. The polaron is bound by 348 meV, and its mass is 17. With the band's anisotropy, the coupling adds to the polaron's mass, to first order, as α = 6.40 would in a round band. By direction and band, the masses run from about 1.3 to 56 or more, so one mass stands for them only roughly. The polaron's mass counts as no value, since at so strong a coupling it rises steeply with any error in α, and the carrier may trap itself.", "Holes, at the zone-boundary point k = (0, 0, 1): the conductivity mass is 2.7, and α uses ⟨√m⟩² = 2.5, over 2 bands. Summed over the polar modes, α is 3.64, and with a mean phonon of 70 meV the length √(ħ/2mω) is 4.7 Å. The polaron is bound by 270 meV, and its mass is 6.3. The bands' mixing, which is left out, would make the polaron heavier. By direction and band, the masses run from about 1.2 to 9.2 or more, so one mass stands for them only roughly. So heavy a carrier, with so short a length, may really be a small polaron, which this model doesn't describe. The band is no ellipsoid, and by a rough estimate its warping could change the polaron's mass by a tenth to a fifth.", "Each band within 0.12 eV of an edge is calculated out to 0.4 Å⁻¹ from it, and interpolated smoothly between the calculated directions. The conductivity mass is from the carriers' mean squared speed in those bands, by Boltzmann's weights. Their kT is set to two fifths of the phonons' energy, so that a parabolic band's current would be carried at that energy.", "For the coupling and the range of masses, a band is taken as a parabola in each direction, which understates α and the polaron's mass where it flattens further out. Where it doesn't reach the phonons' energy, the parabola is fitted where it comes nearest to that, and is rough. In the coupling, a split-off band counts by its Boltzmann factor at 300 K, or is left out if it's over 0.04 eV away and flat in some direction. A polaron's mass is the conductivity mass times the factor that Feynman's whole solution gives for the ellipsoid that best fits its band.", "The remaining notes are on the crystal's structure and ground state.", "The crystal lies 30 meV per atom above another structure of this formula, one from the Materials Project in space group P2/c."]}, "run_times": {"this_property": ["r²SCAN DFPT Γ-point phonons, permittivity and Born charges with their ground state (12 atoms, 75 k-points, further k-points of its own for the field's response): 22 s on 16 vCPUs (AMD EPYC).", "r²SCAN single point with band energies (12 atoms, 75 k-points, bands at 393 k-points): 9 s on 16 vCPUs (AMD EPYC).", "r²SCAN single point with band energies, 2 runs (12 atoms, 75 k-points): 6 s (bands at 1 k-point) and 9 s (bands at 49 k-points) on 4 vCPUs (AMD EPYC).", "r²SCAN single point with band energies (12 atoms, 75 k-points, bands at 169 k-points): 13 s on 4 vCPUs (Intel Xeon).", "Together these used 10 vCPU-minutes."]}}